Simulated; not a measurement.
{"formula": "ZrNiBi", "space_group": "F-43m", "property": "Raman spectrum", "method": {"name": "harmonic modes at Γ, from force constants by perturbation theory in r²SCAN", "program": "The DFT code, with our own scripts for the modes and their symmetries", "known_error": "In our tests on 8 metals, half of 23 measured Raman lines were met within 2.1%, but three were 13 to 15% off."}, "notes": ["The lines' areas aren't calculated.", "The k-points can move a metal's low modes far: in our tests a denser mesh raised one by half in one metal, and made a large imaginary one real in another.", "The vibrations are calculated without spin–orbit coupling, which can shift them with such heavy atoms.", "The remaining notes are on the crystal's structure and ground state.", "A real form can lie above another if it is made at high pressure or temperature. DFT can also misrank two forms, as r²SCAN puts rutile above anatase, and hcp Co above bcc."], "caution": "Some of these results are doubtful; see the notes after them.", "structure": {"cell": {"a": 6.24}, "sites": [["Zr", "4a", 0, 0, 0], ["Ni", "4c", 0.25, 0.25, 0.25], ["Bi", "4b", 0.5, 0.5, 0.5]], "relaxed_in": "r²SCAN", "starting_structure": "a calculated one from the Materials Project"}, "values": {"lines_allowed_by_symmetry": 2, "strongest_line_cm-1": null, "strongest_line_percent_of_area": null, "strongest_line_efficiency_1e-9_per_cm_per_sr": null, "total_efficiency_1e-9_per_cm_per_sr": null, "lines": [{"frequency_cm-1": 157, "symmetry": "T2", "kinetic_energy_and_motion": "Bi 42%, Zr 32%, Ni 27%"}, {"frequency_cm-1": 187, "symmetry": "T2", "kinetic_energy_and_motion": "Ni 57%, Zr 43%"}], "optical_modes_by_where_symmetry_allows_them": {"Raman and infrared": "2T2"}}, "ground_state": {"method": "r²SCAN", "program": "dft", "energy_above_hull_meV_per_atom": 88, "magnetic_order": "none"}, "notes_on_the_results": {"notes": ["In r²SCAN the crystal has no gap, so any laser would be in resonance.", "A separate calculation of its harmonic spectrum, by frozen waves, found no imaginary mode at its own wavevectors.", "The remaining notes are on the crystal's structure and ground state.", "Another structure of this formula, one from Alexandria in space group Pmma, lies 43 meV per atom below the crystal."]}, "run_times": {"this_property": ["r²SCAN DFPT Γ-point phonons with their ground state (3 atoms, 15×15×15 k-mesh): 92 s on 16 vCPUs (AMD EPYC)."]}}